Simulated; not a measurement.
{"formula": "LaCuSb2", "space_group": "P4/nmm", "property": "vacancy", "of": {"defect": "La vacancy", "charge": 0}, "method": {"name": "r²SCAN+rVV10 supercell, relaxed in a fixed cell", "program": "dft", "known_error": "In 25 pure metals the vacancy's energy was 0.3 eV from the measured one on average and up to 1.1 eV off; no alloy or metallic compound was checked, and of magnetic compounds only two oxides, whose O vacancies were 0.3 and 0.9 eV too high."}, "notes": ["It is in a supercell of 48 atoms that repeats every 9.8 Å.", "In the compound the chemical potential of La is at most its element's, and wherever it is lower, the vacancy costs less by as much.", "The values leave out spin–orbit coupling."], "values": {"formation_energy_with_its_atom_put_in_its_element_eV": 4.98, "the_same_with_no_atom_moved_eV": 5.12, "element_as": "double hcp La (space group P6_3/mmc)", "change_of_net_moment_muB": 0.0}, "structure": {"origin_choice": 2, "cell": {"a": 4.361, "c": 10.405}, "sites": [["La", "2c", 0.25, 0.25, 0.2496], ["Cu", "2a", 0.75, 0.25, 0], ["Sb", "2b", 0.75, 0.25, 0.5], ["Sb", "2c", 0.25, 0.25, 0.8554]], "relaxed_in": "r²SCAN+rVV10", "starting_structure": "a calculated one from the Materials Project"}, "ground_state": {"method": "r²SCAN+rVV10", "program": "dft", "energy_above_hull_meV_per_atom": 0, "magnetic_order": "none"}, "notes_on_the_results": {"notes": ["Relaxing moves the nearest atoms: 8 Sb by 0.06 Å inwards on average; 4 Cu by 0.09 Å inwards on average.", "A learned potential (PET-OMat) gave DFT its first guess, and found no other low minimum by pushing the atoms around this vacancy."]}, "run_times": {"this_property": ["The learned potential PET-OMat, relaxations of a supercell with a vacancy (47 atoms, 1 defect position): 25 s on 16 vCPUs (Intel Xeon).", "r²SCAN+rVV10 relaxation in a fixed cell, 2 runs (12 k-points): 38 s (47 atoms, 6 steps) and 57 s (48 atoms, 5 steps) on 16 vCPUs (AMD EPYC).", "r²SCAN+rVV10 single point, 4 runs (47 atoms): from 32 s (12 k-points) to 4.5 min (120 k-points) on 16 vCPUs (AMD EPYC), summing to 7.3 min.", "r²SCAN+rVV10 single point, 2 runs (8 atoms): 12 s (72 k-points) and 83 s (720 k-points) on 4 vCPUs (AMD EPYC).", "Together these used 2.6 vCPU-hours.", "Its runs, timed or not, include those on the perfect crystal, but not any shared ones behind its element's energy."]}}